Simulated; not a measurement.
{"formula": "Zn2Mo3O8", "space_group": "P6_3mc", "property": "piezoelectric response", "method": {"name": "r²SCAN+U (U = 2.7 eV on Mo), from the Berry phases and stresses of strained cells, the Born charges and the vibrations at Γ, at 0 K", "program": "dft", "known_error": "In our tests of r²SCAN on three crystals like wurtzite, d₃₃ was 2 to 20% from the measured one, and a soft crystal's coefficients, or those whose electrons' and atoms' parts largely cancel, can be much further off."}, "notes": ["The coefficients are the independent ones of one domain, in Voigt's notation, with x along a and y in the plane of a and b. e is for a held strain, and d for a free crystal.", "The remaining notes are on the crystal's structure and ground state.", "In our tests on oxides, the gap in r²SCAN with a U missed measured ones by 0.5 eV on average, and was about as often too wide as too narrow.", "A U works against bonds between atoms of Mo or W, and favours moments in their place: in our tests with r²SCAN, it removed the pairs of MoO₂'s measured structure, and took the real La₂Mo₂O₇ from 9 to 67 meV per atom above the hull. This crystal has such bonds, so its energy above the hull is probably too high."], "caution": "Some of these results are doubtful; see the notes after them.", "structure": {"cell": {"a": 5.773, "c": 9.91}, "sites": [["Zn", "2b", "1/3", "2/3", 0], ["Zn", "2b", "1/3", "2/3", 0.4318], ["Mo", "6c", 0.1454, 0.8546, 0.6982], ["O", "2a", 0, 0, 0.0554], ["O", "2b", "1/3", "2/3", 0.8039], ["O", "6c", 0.1669, 0.8331, 0.3146], ["O", "6c", 0.4882, 0.5118, 0.5831]], "relaxed_in": "r²SCAN+U (U = 2.7 eV on Mo)", "starting_structure": "a measured one from the Crystallography Open Database"}, "values": {"largest_longitudinal_e_C_per_m2": 0.2, "largest_longitudinal_d_pC_per_N": 1.0, "largest_shear_d_pC_per_N": 2.2, "size_of_hydrostatic_d_pC_per_N": 1.0, "largest_longitudinal_g_mV_m_per_N": 8.9, "largest_thickness_coupling_k2_percent": 0.2, "largest_shear_thickness_coupling_k2_percent": 0.2, "largest_clamped_film_e31f_C_per_m2": 0.17, "largest_harvesting_figure_GPa": 0.4, "e_C_per_m2": {"e15": 0.11, "e31": 0.23, "e33": 0.13}, "d_pC_per_N": {"d15": 2.2, "d31": 0.4, "d33": 0.1}, "elastic_constants_GPa": {"C11": 361, "C12": 147, "C13": 121, "C33": 253, "C44": 49.3}}, "ground_state": {"method": "r²SCAN+U", "program": "dft", "energy_above_hull_meV_per_atom": 94, "magnetic_order": "none"}, "notes_on_the_results": {"notes": ["The longitudinal e is largest in size along any direction 47° from c, at +0.20 C/m². Of that, +0.14 comes from the electrons with the atoms held, and +0.06 from the atoms' shifts, to which the vibration at 439 cm⁻¹ (95% O, by kinetic energy) gives +0.34.", "A plate's most nearly longitudinal thickness vibration has a coupling k² of up to 0.2%, with the plate's normal along any direction 39° from c. Along it, the static permittivity with the cell held is 11.5, and the stiffness against stretching is 254 GPa. A shear thickness vibration's k² is up to 0.2%, with the normal along any direction normal to c.", "In a film that its substrate holds in the plane, the transverse coefficient e₃₁,f, which is the charge on its faces for a stretch in the plane, is up to 0.17 C/m² in size, with the film's normal along c. The harvesting figure e₃₁,f²/ε is up to 0.4 GPa, with the normal along c, where the film's relative permittivity is 9.0.", "In size, the largest longitudinal d is 1.0 pC/N, along any direction 54° from c. The largest voltage coefficient g of a plate with electrodes on its faces, which is d over the free crystal's permittivity, both along its normal, is 8.9 mV m/N, along any direction 49° from c. The largest shear coefficient of any cut is 2.2 pC/N in size, with the field along any direction normal to c, and the shear in a plane that contains the field. The hydrostatic coefficient, which is the polarisation that an equal pressure on all sides gives, is 1.0 pC/N in size. For a field along the polar axis, in whichever sense gives the larger result, the least of the three principal strain coefficients is 0.1 pC/N. That is no further from zero than its error of 0.8 pC/N, so its sign isn't settled."]}, "run_times": {"this_property": ["r²SCAN+U DFPT Γ-point phonons, permittivity and Born charges with their ground state (26 atoms, 75 k-points, 144-point k-mesh for the field's response in a reduced basis): 12 min on 16 vCPUs (AMD EPYC).", "r²SCAN+U single point with Berry-phase polarisation, 4 runs (26 atoms, 75 k-points): 81 s to 2.2 min each on 4 vCPUs (AMD EPYC), summing to 6.3 min.", "r²SCAN+U single point with Berry-phase polarisation (26 atoms, 75 k-points): 87 s on 16 vCPUs (AMD EPYC).", "Together these used 4.0 vCPU-hours."]}}